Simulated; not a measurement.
{"formula": "CdZnSeS", "space_group": "R3m", "property": "infrared spectrum", "method": {"name": "r²SCAN, from the harmonic vibrations at Γ and the Born charges", "program": "dft", "known_error": "In our tests of r²SCAN on 200 measured infrared and Raman lines of 41 crystals, half of the frequencies were within 1.6% and nine in ten within 7%, soft ones worst, but no intensity was compared with a measurement."}, "notes": ["By symmetry, the optical modes are 3A1 + 3E, seen in both Raman and infrared spectra.", "Only a few kinds of bond are examined in naming a mode's motion, so it may also stretch others.", "The lines are at their harmonic, transverse frequencies. Stability away from Γ wasn't calculated. Intensities are areas, averaged over directions and for a mole of the formula as it's written. A relative one has the largest as 100. Brackets give the direction of the field that is absorbed. Only the main shares of the kinetic energy are given.", "The remaining notes are on the crystal's structure and ground state.", "The gap in r²SCAN is typically 20 to 30% too narrow, by our tests."], "values": {"infrared_active_lines": 6, "strongest_line_cm-1": 218, "its_intensity_km_per_mol": 359, "total_intensity_km_per_mol": 945, "highest_polar_longitudinal_frequency_cm-1": 303, "lines": [{"frequency_cm-1": 47, "symmetry": "E (⊥ c)", "relative_intensity": 0, "raman_active": true, "kinetic_energy": "Zn 49%, Cd 24%, S 17%"}, {"frequency_cm-1": 162, "symmetry": "A1 (∥ c)", "relative_intensity": 1, "raman_active": true, "kinetic_energy": "Cd 52%, Zn 33%"}, {"frequency_cm-1": 183, "symmetry": "E (⊥ c)", "relative_intensity": 75, "raman_active": true, "kinetic_energy": "Se 60%, Cd 37%"}, {"frequency_cm-1": 210, "symmetry": "A1 (∥ c)", "relative_intensity": 54, "raman_active": true, "kinetic_energy": "Se 51%, Zn 44%", "motion": "stretches Zn–Se"}, {"frequency_cm-1": 218, "symmetry": "E (⊥ c)", "relative_intensity": 100, "raman_active": true, "kinetic_energy": "S 70%, Zn 26%", "motion": "stretches Zn–S"}, {"frequency_cm-1": 277, "symmetry": "A1 (∥ c)", "relative_intensity": 32, "raman_active": true, "kinetic_energy": "S 86%"}]}, "structure": {"cell": {"a": 4.045, "c": 20.293}, "sites": [["Cd", "3a", 0, 0, 0], ["Zn", "3a", 0, 0, 0.4908], ["Se", "3a", 0, 0, 0.6111], ["S", "3a", 0, 0, 0.1246]], "relaxed_in": "r²SCAN", "starting_structure": "a calculated one from the Alexandria database"}, "ground_state": {"method": "r²SCAN", "program": "dft", "energy_above_hull_meV_per_atom": 86, "magnetic_order": "none"}, "notes_on_the_results": {"notes": ["The Born charges, as means over directions and each element's atoms, are 2.14 for Cd, 2.15 for Zn, −2.03 for Se and −2.26 for S."]}, "run_times": {"this_property": ["r²SCAN DFPT Γ-point phonons, permittivity and Born charges with their ground state (4 atoms, 256 k-points, 864-point k-mesh for the density and further k-points of its own for the field's response): 25 s on 16 vCPUs (AMD EPYC)."]}}